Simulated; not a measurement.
{"material": "amorphous SiO₂/largely crystalline HfO₂ with an oxide layer of Sr", "family": "dipole layers between amorphous silica and largely crystalline hafnia", "design": {"dopant": "Sr", "codopant": null, "share": 50}, "added_cations_1e14_per_cm2": {"Sr": 7.26}, "method": "Learned potentials made this structure. NEP89 quenched the two films, and PET-MAD relaxed them, and then, with every mass set to 25 u, melted the middle of the stack at 5000 K, held it at 3200 K for 4.5 ps, cooled it to 1400 K in 9 ps and then to 100 K, and relaxed it. r²SCAN at 500 eV (PAW, Γ point, dipole correction) then relaxed it for up to 12 steps, towards 0.12 eV/Å. Atoms tagged 0 stayed where the potentials put them, and those tagged 2 moved as one body. The undoped stacks' and crystalline oxides' values were calculated beforehand in the DFT code, with the same PAW files. A threshold shift is the vacuum step of a blank, which is the same stack with a layer of HfO₂, less this stack's.", "check_against_measurements": "This method missed its check: for six elements, differences between mean shifts were 0.32 V off, where 0.25 was allowed and predicting no change gives 0.44. That supports a large change's direction, and not its size. The other quantities are unchecked. Measured with Sr alone, in other stacks: the most negative of five caps of unknown dose (Kirsch et al., Applied Physics Letters, 2008), whose shifts were 0.25 to 0.6 V in size (Sivasubramani et al., VLSI Symposium 2007).", "limits": "There is no silicon channel, gate metal or fixed charge, and the layer was put at the interface by hand. The potentials have no explicit long-range electrostatics. PET-MAD's energies favour large dipoles more than r²SCAN's do, so it probably exaggerates differences between layers. The slab's free faces can set its gap. The melt's height is fixed by an assumed volume for each oxide, which the added thickness mostly repeats.", "note": "This is one small glass. Its step scatters from glass to glass by 0.6 to 1.2 V, depending on the layer, so only the mean of many is a prediction. A state's shares are as the DFT code divides it among the atoms, and another division would give other shares.", "zero_of_the_shifts": "The blank only adds HfO₂ to HfO₂, which should shift nothing, yet its vacuum step lies 0.26 ± 0.05 V from that of the stack with no layer, for an unknown cause. So the zero of these shifts is unsure by about that much, and those from the blank were mostly more negative than the measured ones.", "threshold_shift_of_all_cells_V": {"mean": -1.185, "standard_error": 0.085, "cells": 127, "mean_from_the_stack_with_no_layer": -0.909}, "r2SCAN": {"vacuum_step_hafnia_less_silica_eV": 1.647, "slab_gap_eV": 2.342, "highest_filled_state_shares": {"O": 0.94, "Si": 0.0, "Hf": 0.05, "Sr": 0.0}, "lowest_empty_state_shares": {"O": 0.61, "Si": 0.36, "Hf": 0.0, "Sr": 0.03}, "threshold_shift_V": -3.266, "largest_force_left_eV_per_angstrom": 0.102, "dopants": {"Sr": {"effective_coordination_number": 5.12, "oxygen_bond_angstrom": 2.484, "share_of_its_oxygens_on_Si": 0.63, "share_of_its_oxygens_on_Hf": 0.5}}, "Si_O_Si_bridges": 41, "oxygens_on_one_Si": 14, "O_O_bonds": 0}, "structure_from_the_learned_potentials": {"cell_angstrom": [10.5, 10.5, 29.0], "elements": "O O O O O O Si Si O Si Si O Si Si O O O Si O O O O O Si O Si O O O O O O Si O O Si Si Si O Si O O O O Si O O O Si O O Si Si Si O Si O O O Si O Si O O O Si O O O Si O O O Hf O Hf O O Hf O O O O O Hf Hf O O O O O O Hf O Hf O O O O Hf O O O O O O Hf Hf Hf Hf O O Hf O O O Hf Hf O O O Hf O O O Hf Hf Hf O Hf O O O Hf Hf O O Hf O O O O O Hf O O O Sr Sr O Sr Sr O O O O Sr Sr Sr Sr", "tags": "0100101101011100000011111000011001011101100101010000111000100011111111112112211222121222121121121111222111121211222221222121222221211211121121111111111111111111", "positions_angstrom": [[6.141, 8.973, 7.356], [9.395, 10.311, 13.615], [9.391, 1.949, 9.116], [10.166, 5.298, 6.31], [0.592, 7.535, 9.84], [6.963, 2.756, 8.469], [8.316, 3.196, 9.34], [4.125, 1.048, 18.026], [1.742, 6.793, 5.538], [4.047, 8.778, 10.604], [8.683, 5.002, 6.916], [8.28, 2.221, 13.317], [7.134, 3.459, 13.48], [1.965, 8.708, 12.706], [5.403, 3.307, 6.511], [3.148, 7.397, 7.715], [1.824, 9.548, 8.039], [3.17, 6.574, 6.31], [3.683, 3.306, 8.489], [4.172, 9.455, 9.105], [5.08, 9.28, 11.718], [7.862, 1.874, 16.396], [0.461, 8.015, 12.451], [3.329, 3.285, 10.094], [4.361, 7.21, 10.279], [0.199, 6.823, 6.06], [8.494, 9.266, 6.632], [4.538, 7.1, 5.582], [6.724, 8.22, 5.061], [6.492, 3.726, 14.914], [3.401, 3.202, 13.291], [7.877, 6.436, 6.695], [0.592, 8.653, 8.626], [1.771, 3.26, 10.355], [10.077, 9.801, 9.11], [9.039, 0.439, 9.589], [10.492, 6.975, 11.287], [5.448, 10.09, 13.087], [7.638, 0.006, 8.87], [7.508, 6.117, 12.063], [4.518, 0.935, 13.154], [3.407, 5.007, 6.562], [8.854, 4.558, 8.49], [8.881, 6.815, 11.413], [5.357, 8.448, 5.999], [7.968, 4.793, 12.972], [4.016, 9.436, 6.341], [1.565, 9.953, 13.689], [8.147, 7.855, 5.85], [7.968, 3.675, 6.231], [6.979, 1.038, 6.523], [7.304, 10.127, 7.344], [4.493, 2.41, 12.446], [5.092, 5.787, 10.01], [6.959, 0.039, 12.792], [4.506, 4.257, 7.477], [0.11, 7.644, 7.462], [5.345, 5.358, 8.391], [6.954, 7.119, 13.162], [3.329, 9.028, 7.79], [9.567, 7.525, 5.082], [6.842, 2.643, 6.859], [8.462, 3.575, 10.832], [8.96, 0.55, 11.201], [2.546, 9.103, 11.201], [8.38, 0.7, 12.71], [3.981, 4.741, 10.608], [2.984, 7.671, 13.309], [6.489, 5.772, 10.819], [0.255, 0.081, 14.535], [0.679, 5.548, 11.445], [4.138, 2.133, 10.875], [10.4, 3.564, 23.937], [5.257, 9.046, 19.821], [9.087, 6.918, 18.633], [10.399, 10.254, 22.412], [5.149, 9.136, 22.125], [6.943, 4.66, 20.267], [3.773, 5.873, 17.756], [5.148, 6.414, 21.925], [5.15, 3.884, 22.115], [6.897, 3.565, 23.935], [6.511, 2.235, 18.876], [8.649, 9.139, 22.119], [5.261, 3.451, 19.86], [6.899, 5.003, 22.406], [10.401, 6.37, 23.877], [10.397, 1.121, 23.889], [8.992, 2.716, 19.246], [1.648, 9.134, 22.12], [0.032, 4.958, 20.338], [3.397, 4.623, 20.211], [1.648, 7.662, 23.509], [2.471, 4.174, 17.442], [1.027, 5.462, 16.391], [8.65, 3.889, 22.123], [6.83, 10.278, 20.354], [3.229, 9.728, 20.336], [7.679, 4.819, 17.509], [8.445, 0.902, 19.756], [5.156, 1.163, 21.928], [8.649, 6.416, 21.923], [3.396, 8.81, 23.939], [10.42, 4.429, 17.782], [1.043, 8.959, 18.885], [2.957, 6.122, 15.896], [6.546, 3.152, 16.936], [1.649, 2.415, 23.514], [7.194, 6.804, 17.714], [5.148, 7.663, 23.512], [8.007, 8.131, 16.469], [0.572, 4.776, 14.609], [10.401, 5.001, 22.406], [3.399, 6.368, 23.881], [1.653, 6.411, 21.923], [10.397, 8.811, 23.936], [3.399, 10.248, 22.411], [1.689, 0.479, 19.599], [6.898, 6.371, 23.88], [6.899, 8.812, 23.938], [8.65, 1.169, 21.928], [1.588, 4.139, 19.268], [1.651, 3.882, 22.119], [6.542, 7.75, 19.267], [3.4, 3.562, 23.936], [3.4, 5.0, 22.406], [8.648, 7.666, 23.508], [5.15, 2.417, 23.51], [3.401, 1.12, 23.88], [8.849, 4.683, 19.269], [1.645, 1.162, 21.931], [3.899, 7.467, 19.26], [5.095, 4.378, 18.106], [6.899, 10.254, 22.413], [9.879, 8.506, 17.631], [10.322, 0.147, 20.345], [5.026, 10.179, 18.205], [8.649, 2.416, 23.514], [0.117, 7.211, 16.26], [1.779, 6.294, 18.617], [6.903, 1.122, 23.888], [3.875, 1.878, 19.405], [5.963, 3.08, 12.431], [2.094, 7.677, 19.989], [1.089, 2.26, 19.15], [0.584, 1.64, 14.656], [5.37, 6.797, 16.885], [3.015, 1.554, 15.137], [10.12, 2.056, 17.006], [10.427, 9.85, 15.916], [4.956, 7.151, 14.621], [9.142, 7.697, 14.385], [8.852, 10.267, 18.166], [4.84, 1.797, 16.74], [5.345, 9.462, 14.534], [2.593, 0.586, 17.632], [10.322, 3.443, 12.551], [2.437, 5.36, 13.25], [0.819, 4.917, 9.079], [6.808, 10.271, 16.509]]}, "structure_after_r2SCAN": {"cell_angstrom": [10.5, 10.5, 29.0], "elements": "O O O O O O Si Si O Si Si O Si Si O O O Si O O O O O Si O Si O O O O O O Si O O Si Si Si O Si O O O O Si O O O Si O O Si Si Si O Si O O O Si O Si O O O Si O O O Si O O O Hf O Hf O O Hf O O O O O Hf Hf O O O O O O Hf O Hf O O O O Hf O O O O O O Hf Hf Hf Hf O O Hf O O O Hf Hf O O O Hf O O O Hf Hf Hf O Hf O O O Hf Hf O O Hf O O O O O Hf O O O Sr Sr O Sr Sr O O O O Sr Sr Sr Sr", "tags": "0100101101011100000011111000011001011101100101010000111000100011111111112112211222121222121121121111222111121211222221222121222221211211121121111111111111111111", "positions_angstrom": [[6.141, 8.973, 7.356], [9.636, 10.237, 13.482], [9.391, 1.949, 9.116], [10.166, 5.298, 6.31], [0.634, 7.517, 9.804], [6.963, 2.756, 8.469], [8.317, 3.2, 9.352], [4.356, 0.613, 17.783], [1.742, 6.793, 5.538], [4.155, 8.747, 10.587], [8.683, 5.002, 6.916], [8.457, 2.154, 13.267], [7.278, 3.346, 13.404], [2.131, 8.558, 12.623], [5.403, 3.307, 6.511], [3.148, 7.397, 7.715], [1.824, 9.548, 8.039], [3.17, 6.574, 6.31], [3.683, 3.306, 8.489], [4.172, 9.455, 9.105], [5.206, 9.31, 11.648], [8.095, 1.601, 16.097], [0.651, 7.798, 12.418], [3.447, 3.205, 10.126], [4.504, 7.19, 10.249], [0.199, 6.823, 6.06], [8.494, 9.266, 6.632], [4.538, 7.1, 5.582], [6.724, 8.22, 5.061], [6.554, 3.528, 14.81], [3.619, 3.19, 13.141], [7.877, 6.436, 6.695], [0.592, 8.653, 8.626], [1.9, 3.086, 10.434], [10.077, 9.801, 9.11], [9.041, 0.433, 9.584], [10.607, 6.845, 11.215], [5.562, 10.004, 13.095], [7.638, 0.006, 8.87], [7.62, 6.017, 12.011], [4.684, 0.877, 13.165], [3.407, 5.007, 6.562], [8.854, 4.558, 8.49], [9.001, 6.707, 11.366], [5.357, 8.448, 5.999], [8.054, 4.731, 12.97], [4.016, 9.436, 6.341], [1.759, 9.815, 13.542], [8.147, 7.855, 5.85], [7.968, 3.675, 6.231], [6.979, 1.038, 6.523], [7.304, 10.127, 7.344], [4.687, 2.295, 12.384], [5.171, 5.744, 10.015], [7.118, -0.088, 12.917], [4.506, 4.257, 7.477], [0.11, 7.644, 7.462], [5.345, 5.358, 8.391], [7.057, 7.072, 13.046], [3.329, 9.028, 7.79], [9.567, 7.525, 5.082], [6.842, 2.643, 6.859], [8.589, 3.599, 10.818], [8.95, 0.519, 11.172], [2.634, 9.006, 11.119], [8.509, 0.613, 12.73], [4.061, 4.692, 10.606], [3.212, 7.553, 13.16], [6.591, 5.662, 10.768], [0.516, -0.062, 14.417], [0.786, 5.41, 11.303], [4.327, 2.043, 10.798], [10.654, 3.162, 23.687], [5.502, 8.641, 19.605], [9.359, 6.622, 18.404], [10.652, 9.852, 22.161], [5.402, 8.734, 21.874], [7.17, 4.24, 20.038], [4.04, 5.482, 17.6], [5.402, 6.012, 21.675], [5.403, 3.482, 21.865], [7.15, 3.163, 23.684], [6.789, 1.812, 18.678], [8.902, 8.737, 21.869], [5.489, 2.999, 19.664], [7.152, 4.601, 22.155], [10.655, 5.968, 23.627], [10.65, 0.719, 23.638], [9.232, 2.374, 19.035], [1.901, 8.732, 21.87], [0.283, 4.59, 20.104], [3.646, 4.22, 19.941], [1.901, 7.26, 23.258], [2.704, 3.786, 17.17], [1.233, 5.231, 16.247], [8.903, 3.487, 21.872], [7.079, 9.876, 20.097], [3.47, 9.32, 20.088], [7.933, 4.478, 17.335], [8.666, 0.555, 19.546], [5.41, 0.761, 21.677], [8.902, 6.015, 21.672], [3.649, 8.408, 23.689], [10.664, 4.1, 17.574], [1.3, 8.588, 18.633], [3.173, 5.839, 15.751], [6.794, 2.826, 16.772], [1.902, 2.013, 23.263], [7.469, 6.476, 17.519], [5.402, 7.261, 23.261], [8.191, 7.872, 16.297], [0.892, 4.47, 14.462], [10.654, 4.599, 22.155], [3.653, 5.966, 23.63], [1.907, 6.01, 21.672], [10.65, 8.41, 23.686], [3.652, 9.846, 22.16], [1.942, 0.115, 19.367], [7.151, 5.969, 23.63], [7.152, 8.41, 23.687], [8.903, 0.767, 21.678], [1.81, 3.765, 19.043], [1.904, 3.48, 21.868], [6.78, 7.317, 19.1], [3.653, 3.16, 23.686], [3.653, 4.598, 22.156], [8.901, 7.265, 23.257], [5.404, 2.015, 23.26], [3.655, 0.718, 23.63], [9.067, 4.32, 19.105], [1.898, 0.76, 21.68], [4.133, 7.058, 19.07], [5.317, 3.931, 17.907], [7.152, 9.853, 22.162], [10.114, 8.23, 17.438], [10.569, -0.231, 20.093], [5.241, 9.737, 17.959], [8.903, 2.014, 23.264], [0.297, 6.96, 16.003], [2.015, 5.925, 18.378], [7.157, 0.72, 23.638], [4.134, 1.431, 19.185], [6.174, 2.934, 12.295], [2.325, 7.315, 19.767], [1.333, 1.894, 18.91], [0.83, 1.496, 14.558], [5.632, 6.366, 16.733], [3.131, 2.107, 15.314], [10.306, 1.722, 16.866], [10.637, 9.626, 15.734], [5.11, 6.998, 14.575], [9.278, 7.649, 14.22], [9.086, 9.986, 17.923], [5.107, 1.427, 16.562], [5.442, 9.279, 14.479], [2.813, 0.239, 17.399], [10.59, 3.221, 12.561], [2.613, 5.295, 13.081], [0.815, 4.574, 9.088], [7.022, 10.02, 16.326]]}, "run_times": ["melt and quench of 2 cells with the learned potential PET-MAD, 64 runs (160 atoms): 2,060 to 5,392 s each on 4 vCPUs (AMD EPYC, Intel Xeon).", "r²SCAN relaxation, 127 runs (160 atoms): 83 to 706 s each on 16 vCPUs (AMD EPYC, Intel Xeon).", "HSE06 single point, 4 runs (160 atoms): 406 to 810 s each on 16 vCPUs (AMD EPYC, Intel Xeon)."]}